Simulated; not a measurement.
{"formula": "NiIrO4", "space_group": "Cmmm", "property": "plasma frequency and Fermi velocity", "method": {"name": "r²SCAN+U (U = 2.4 eV on Ni)", "program": "The DFT code and BoltzTraP2 26.3.1", "known_error": "In our tests on 28 metals, its plasma frequencies missed the measured ones by 13% in the median and were mostly too high, most of all in the magnets Fe and FeSn, at 1.7 and 2.6 times the measured."}, "notes": ["BoltzTraP2 interpolated the bands from 1864 irreducible k-points. The sums over the Fermi surface are at 300 K, without spin–orbit coupling. The plasma frequency is Drude's, unscreened. All electrons are taken to have one mean free path λ, which isn't calculated. Correlations that make electrons heavier are left out.", "These figures depend on the U, and this method can leave a real Mott insulator metallic.", "These are the figures of the magnetic order that is given, and can change much with that order.", "The remaining notes are on the crystal's structure and ground state.", "r²SCAN+U can choose the wrong magnetic order, or give one to a crystal that really has none."], "caution": "Some of these results are doubtful; see the notes after them.", "structure": {"cell": {"a": 6.235, "b": 6.466, "c": 3.083}, "sites": [["Ni", "2a", 0, 0, 0], ["Ir", "2c", 0.5, 0, 0.5], ["O", "4h", 0.2052, 0, 0.5], ["O", "4i", 0, 0.3093, 0]], "relaxed_in": "r²SCAN+U (U = 2.4 eV on Ni)", "starting_structure": "a calculated one, made by putting other elements into a structure from the Materials Project or the Crystallography Open Database and relaxing it with the learned potential PET-OMat"}, "values": {"plasma_frequency_eV": 1.11, "rms_fermi_velocity_1e5_m_per_s": 1.44, "resistivity_times_mean_free_path_1e-16_ohm_m2": 65.0, "lowest_plasma_frequency_eV": 0.79, "highest_plasma_frequency_eV": 1.35, "resistivity_times_mean_free_path_along_best_axis_1e-16_ohm_m2": 55.0, "resistivity_times_mean_free_path_along_worst_axis_1e-16_ohm_m2": 101}, "ground_state": {"method": "r²SCAN+U", "program": "dft", "energy_above_hull_meV_per_atom": 0, "magnetic_order": "antiferromagnetic"}, "notes_on_the_results": {"notes": ["The plasma frequency is 1.35 eV along a, 1.12 along c and 0.79 along b, with a root mean square of 1.11.", "The resistivity times λ is 55.0 × 10⁻¹⁶ Ω m² along c, 55.2 along a and 101 along b, with a harmonic mean of 65.0.", "In this method it has few carriers, whose number rests on a slight overlap of the bands, so these figures are only rough.", "The remaining notes are on the crystal's structure and ground state.", "The crystal comes out as a metal with its U, which suits insulators: a U favours moments, and an order of charges or orbitals that would open a gap can be missed.", "Spin–orbit coupling takes the ground state's density of states at the Fermi level from 0.25 to 0.13 per eV per atom."]}, "run_times": {"this_property": ["r²SCAN+U single point with band energies, 9 runs (12 atoms, 720 k-points, spin-polarised): from 18 s (bands at 320 k-points) to 36 s (bands at 621 k-points) on 16 vCPUs (AMD EPYC), summing to 4.2 min.", "BoltzTraP2, band interpolation and Boltzmann transport, 4 runs (12 atoms, 10 bands): from 3 s (120 irreducible k-points) to 17 s (1,864 irreducible k-points) on 4 vCPUs (AMD EPYC), summing to 32 s.", "Together these used 70 vCPU-minutes."]}}